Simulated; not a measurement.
{"formula": "Rh5PtGa4", "space_group": "P4/mmm", "property": "orbital make-up of the electronic states", "method": {"name": "r²SCAN, with Löwdin's projections of the states", "program": "our DFT code", "known_error": "In our tests on 61 crystals, our DFT code and VASP agreed within 0.05 eV on a centre and 1 point on a share nine times in ten, but another choice of orbitals often changes a share by 10 to 60% of itself, and typically moves a centre by 0.1 eV, or by 0.3 for an early metal's d and 0.7 for a metal's p."}, "notes": ["Our DFT code projects the states on free atoms' orbitals, made orthogonal by Löwdin's method, and our own script averages over energy, so counts and shares are approximate.", "A shell's centre is the mean energy of the middle 80% of its filled states, over all its element's atoms, and its marks are the means around their 10% and 90% points. Its count includes its share of the bonds, so a formally empty shell has one too.", "Energies are from the Fermi level, and states are counted down to −12 eV, or −17 for Ga 4s and Ga 4p. A shell may have gaps between its marks, so its centre is a mean and needn't be a level. Weight in a distant band can pull a mark far out, and the centre too.", "Densities of states are of both spins, and are converged to about 5%, except beside narrow peaks and in dips. Those at the Fermi level are averaged over about 0.1 eV, so beside a steep edge they take in its tail.", "The rest of the states lies in shells that aren't named, such as most elements' outer s, or in no orbital, as between the atoms. Most metals' empty p shells aren't projected on, so their neighbours' counts and shares take in part of that weight.", "These states are calculated without spin–orbit coupling, which would split Pt 5d."], "caution": "The crystal's structure or ground state is in some doubt; see the notes after the results.", "structure": {"cell": {"a": 2.961, "c": 15.717}, "sites": [["Rh", "1a", 0, 0, 0], ["Rh", "2g", 0, 0, 0.191], ["Rh", "2g", 0, 0, 0.3811], ["Pt", "1d", 0.5, 0.5, 0.5], ["Ga", "2h", 0.5, 0.5, 0.0974], ["Ga", "2h", 0.5, 0.5, 0.2933]], "relaxed_in": "r²SCAN", "starting_structure": "a calculated one from the Alexandria database"}, "values": {"filled_shells": {"Rh 4d": {"electrons_per_atom": 8.4, "centre_eV": -2.9, "lower_mark_eV": -5.4, "upper_mark_eV": -1.0}, "Pt 5d": {"electrons_per_atom": 8.9, "centre_eV": -2.87, "lower_mark_eV": -5.0, "upper_mark_eV": -0.5}, "Ga 4s": {"electrons_per_atom": 1.0, "centre_eV": -8.09, "lower_mark_eV": -10.2, "upper_mark_eV": -4.7}, "Ga 4p": {"electrons_per_atom": 2.0, "centre_eV": -4.72, "lower_mark_eV": -8.6, "upper_mark_eV": -1.7}}, "states_at_the_fermi_level_per_eV_per_atom": 0.59, "mean_states_per_eV_per_atom_in_ranges_from_the_fermi_level": {"−1.5 to 0 eV": 0.7, "−0.3 to 0 eV": 0.74, "0 to 0.3 eV": 0.42, "0 to 1.5 eV": 0.44}, "shares_at_the_fermi_level_percent": {"Rh 4d": 62, "Pt 5d": 28, "Ga 4p": 6, "Ga 4s": 1, "the rest": 3}, "states_at_the_fermi_level_per_eV_per_atom_of_its_element": {"Rh 4d": 0.73, "Pt 5d": 1.62, "Ga 4s": 0.014, "Ga 4p": 0.093}}, "ground_state": {"method": "r²SCAN", "program": "our DFT code", "energy_above_hull_meV_per_atom": 29, "magnetic_order": "ferromagnetic", "kind_of_order_is_decided_in_this_method": false}, "notes_on_the_results": {"notes": ["Within 1.5 eV of the Fermi level the density of states, per eV and atom and averaged over about 0.1 eV, is highest (1.00) at the lower end of that range. Within 1.5 eV of the Fermi level it is lowest (0.35) at +1.30 eV.", "The remaining notes are on the crystal's structure and ground state.", "The magnetic order is undecided, since the lowest states are too close to rank with confidence. DFT often gives a metal weak moments that the real one lacks, so this one's may not be real.", "Spin–orbit coupling takes the ground state's largest spin moment from 0.21 to 0.03 μB."]}, "run_times": {"this_property": ["Our DFT code, r²SCAN single point with density of states, 2 runs (10 atoms, 2,420-point k-mesh for the density of states, spin-polarised): 42 s (432 k-points) and 78 s (1,296 k-points) on 16 vCPUs (AMD EPYC)."]}}